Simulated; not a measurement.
{"formula": "LaRhAl6", "space_group": "P4/mmm", "property": "electric field gradients and quadrupole couplings", "method": {"name": "r²SCAN", "program": "dft", "known_error": "In our tests on 74 crystals, 83 quadrupole couplings of various elements lay typically 10% from the measured ones, and within 25% four times in five, though small ones can be far off."}, "notes": ["The gradients are for atoms at rest. Vzz is the tensor's principal value of largest size. A coupling is the size of eQVzz/h, for the isotope's tabulated quadrupole moment Q (Stone, IAEA, INDC(NDS)-0833, 2021). A site's number counts its element's sites in the structure's order."], "caution": "Some of these results are doubtful; see the notes after them.", "structure": {"cell": {"a": 4.282, "c": 8.408}, "sites": [["La", "1a", 0, 0, 0], ["Rh", "1b", 0, 0, 0.5], ["Al", "2h", 0.5, 0.5, 0.1492], ["Al", "4i", 0, 0.5, 0.3387]], "relaxed_in": "r²SCAN", "starting_structure": "a calculated one from the Open Quantum Materials Database"}, "values": {"sites": {"La": {"Vzz_1e21_V_per_m2": 9.24, "asymmetry": 0.0, "isotope": "139La", "quadrupole_coupling_size_MHz": 46.0, "highest_NQR_line_MHz": 9.86}, "Rh": {"Vzz_1e21_V_per_m2": 2.6, "asymmetry": 0.0}, "Al1": {"Vzz_1e21_V_per_m2": -0.79, "asymmetry": 0.0, "Vzz_axis": "along c (towards a neighbouring Al)", "isotope": "27Al", "quadrupole_coupling_size_MHz": 2.8, "highest_NQR_line_MHz": 0.839}, "Al2": {"Vzz_1e21_V_per_m2": 2.12, "asymmetry": 0.17, "Vzz_axis": "at right angles to c", "isotope": "27Al", "quadrupole_coupling_size_MHz": 7.5, "highest_NQR_line_MHz": 2.24}}}, "ground_state": {"method": "r²SCAN", "program": "dft", "energy_above_hull_meV_per_atom": 17, "magnetic_order": "none"}, "notes_on_the_results": {"notes": ["By Löwdin's projections, Al1's p orbital along the axis of Vzz holds 0.79 electrons, and the two across it 0.78 each on average; Al2's p orbital along the axis of Vzz holds 0.61 electrons, and the two across it 0.74 each on average. These counts move charge from anions to cations, so they compare only between sites with like neighbours, and to about 0.03 electron. In our tests an imbalance of under 0.2 electron followed the gradient poorly.", "At La and Rh, a coarser mesh of k-points may change the gradient by up to a quarter, or by 0.04 × 10²¹ V/m² where it is small."]}, "run_times": {"this_property": ["r²SCAN single point with electric field gradients (8 atoms, 2,560 k-points): 6 s on 16 vCPUs (AMD EPYC).", "r²SCAN single point with electric field gradients (8 atoms, 1,210 k-points): 14 s on 4 vCPUs (AMD EPYC).", "r²SCAN single point (8 atoms, 576 k-points): 11 s on 4 vCPUs (AMD EPYC).", "Together these used 3.3 vCPU-minutes."]}}